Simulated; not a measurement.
{"formula": "LaPd2SnP", "space_group": "P4/nmm", "property": "relaxed structure and formation energy", "method": {"name": "r²SCAN", "program": "dft", "known_error": "On compounds other than oxides and halides in our tests, it missed measured formation enthalpies by 0.06 eV per atom and volumes by 1.6% on average. Its competing phases and elements may have used any of our builds. Put on one zero, their energies agreed within 0.13 meV per atom in nine of ten, but about one magnetic run in fifty ended in another state."}, "notes": ["A learned potential took the relaxation's first steps, and DFT finished it. No distortion of lower symmetry was looked for, except any that an order of spins or orbitals brings, so the crystal may be unstable against one.", "The values with spin–orbit coupling rest on a further run, with no atom moved. All the others leave it out.", "The hull is built from a list of measured and predicted phases of these elements, in the same method. Most of those were relaxed by a learned potential and then loosely by DFT, which in a few left the potential's cell as it was.", "In our tests the cohesive energies of 22 transition metals missed by 0.4 eV per atom on average, and a compound carries its elements' errors in proportion.", "The states at the Fermi level are averaged over about 0.1 eV.", "A label such as Pd1 counts that element's sites, in the structure's order.", "Our list of phases has no other structure of this formula, so none was compared.", "r²SCAN puts grey tin, the reference for Sn, about 0.1 eV per atom too far below white tin, the metal (against the real difference in Mehl et al., arXiv:2010.07168). So a metal's formation energy can be about 0.1 eV too high for each Sn atom, as our fit to measured intermetallics also finds, with a wide scatter. That changes its energy above the hull only where elemental Sn is a competing phase."], "structure": {"origin_choice": 2, "cell": {"a": 4.287, "c": 10.894}, "sites": [["La", "2c", 0.25, 0.25, 0.2194], ["Pd", "2a", 0.75, 0.25, 0], ["Pd", "2c", 0.25, 0.25, 0.6575], ["Sn", "2b", 0.75, 0.25, 0.5], ["P", "2c", 0.25, 0.25, 0.8752]], "relaxed_in": "r²SCAN", "before_relaxation": {"source": "a calculated one from the Open Quantum Materials Database", "space_group": "P4/nmm", "origin_choice": 2, "cell": {"a": 4.292, "c": 11.018}, "sites": [["La", "2c", 0.25, 0.25, 0.2189], ["Pd", "2a", 0.75, 0.25, 0], ["Pd", "2c", 0.25, 0.25, 0.6605], ["Sn", "2b", 0.75, 0.25, 0.5], ["P", "2c", 0.25, 0.25, 0.8761]]}}, "values": {"formation_energy_eV_per_atom": -1.006, "energy_above_hull_meV_per_atom": 60, "cohesive_energy_eV_per_atom": 4.76, "band_gap_eV": 0.0, "states_at_fermi_level_per_eV_per_atom": 0.38, "unenhanced_sommerfeld_coefficient_mJ_per_K2_per_mol_of_atoms": 0.9, "density_g_per_cm3": 8.32, "volume_Å3_per_atom": 20.02, "magnetic_order": "none", "formation_energy_with_spin_orbit_eV_per_atom": -1.004, "band_gap_with_spin_orbit_eV": 0.0, "states_at_fermi_level_with_spin_orbit_per_eV_per_atom": 0.38, "dimensions_of_bonding": 3, "is_polar": false, "nearest_neighbours_Å": {"Pd–P": 2.37, "Pd–Sn": 2.75, "La–P": 3.2}, "neighbours": {"La": "4 P at 3.20 Å, 8 Pd (4 at 3.21 and 4 at 3.31 Å) and 4 Sn at 3.73 Å [1 more P at 3.75 Å]", "Pd1": "4 P at 2.54 Å, 4 Pd at 3.03 Å and 4 La at 3.21 Å [PdP₄ tetrahedron, angles 107 to 115°]", "Pd2": "1 P at 2.37 Å, 4 Sn at 2.75 Å and 4 La at 3.31 Å", "Sn": "4 Pd at 2.75 Å, 4 Sn at 3.03 Å and 4 La at 3.73 Å", "P": "5 Pd (1 at 2.37 and 4 at 2.54 Å) and 4 La at 3.20 Å"}, "lowest_mixture_of_other_formulas": [{"formula": "LaPdP", "space_group": "P6_3/mmc", "share_of_atoms": 0.6, "formation_energy_eV_per_atom": -1.442, "structure_is_from": "the Materials Project"}, {"formula": "PdSn", "space_group": "Pnma", "share_of_atoms": 0.4, "formation_energy_eV_per_atom": -0.503, "structure_is_from": "the Materials Project"}], "energy_above_that_mixture_meV_per_atom": 60}, "notes_on_the_results": {"notes": ["Through its 4 P, La shares edges with 4 La and 4 Pd, and corners with 4 La (La–P–La 142°) and 12 Pd. Through its 4 P, Pd1 shares edges with 4 La and 4 Pd, and corners with 8 La and 8 Pd (Pd–P–Pd 115 to 122°). Through its 1 P, Pd2 shares corners with 4 La and 4 Pd (Pd–P–Pd 122°). That count leaves out Sn.", "The formation energy is relative to double hcp La, fcc Pd (ferromagnetic in r²SCAN, unlike the real metal; the moments lower that metal by about 10 meV per Pd atom), grey Sn and black P (measured enthalpies usually start from red P or else from white P, which lies higher).", "No lower state came from starting with parallel or opposed spins."]}, "run_times": {"relaxation_and_ground_state": ["The learned potential PET-MAD, first guess at the structure, which DFT may not use (10 atoms): 13 s on 4 vCPUs (AMD EPYC).", "r²SCAN single point, 9 runs (10 atoms): from 8 s (64 k-points, spin-polarised) to 20 s (192 k-points, spin-polarised, light settings) on 4 vCPUs (AMD EPYC), summing to 1.7 min.", "r²SCAN single point, 3 runs (20 atoms, spin-polarised, light settings): from 11 s (98 k-points) to 15 s (96 k-points) on 16 vCPUs (AMD EPYC), summing to 40 s.", "r²SCAN relaxation (10 atoms, 196 k-points, 5 steps): 9 s on 16 vCPUs (AMD EPYC).", "r²SCAN single point with band energies (10 atoms, 256 k-points, bands at 121 k-points): 11 s on 16 vCPUs (AMD EPYC).", "r²SCAN single point with density of states (10 atoms, 147 k-points, 1,176-point k-mesh for the density of states): 8 s on 16 vCPUs (AMD EPYC).", "r²SCAN+SOC single point with density of states (10 atoms, 147 k-points, 1,176-point k-mesh for the density of states): 24 s on 16 vCPUs (AMD EPYC).", "Together these used 32 vCPU-minutes."]}}